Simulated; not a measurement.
{"formula": "Zr3Si", "space_group": "I4/mmm", "property": "Bader charges", "method": {"name": "r²SCAN, with Bader's analysis of the density", "program": "our DFT code", "known_error": "In our tests on over 100 crystals, our DFT code's and VASP's mean charges of an element differed by 0.01 e in the median, and by about 0.3 e at most, in perchlorates, where our DFT code's match a calculation with all the electrons."}, "notes": ["A Bader charge is not an oxidation state: in a salt it's usually smaller, and in an alloy it also counts how the atoms share the space.", "Our own script averages the atoms' charges, and gives any maximum of the density on a bond between two like atoms of a non-metal or metalloid to those atoms.", "Electrons between the atoms, as in an electride, count as an atom's unless the density has a maximum there."], "values": {"mean_charges_e": {"Zr": 0.59, "Si": -1.76}, "mean_basin_volumes_Å3": {"Zr": 18.4, "Si": 25.8}}, "structure": {"cell": {"a": 4.182, "c": 9.272}, "sites": [["Zr", "2a", 0, 0, 0], ["Zr", "4d", 0, 0.5, 0.25], ["Si", "2b", 0, 0, 0.5]], "relaxed_in": "r²SCAN", "starting_structure": "a guess, made by putting other elements into a known structure and scaling its cell"}, "ground_state": {"method": "r²SCAN", "program": "our DFT code", "energy_above_hull_meV_per_atom": 296, "magnetic_order": "none"}, "notes_on_the_results": {"notes": ["The remaining notes are on the crystal's structure and ground state.", "Another structure of this formula, one from the Materials Project in space group P4_2/n, lies 272 meV per atom below the crystal."]}, "run_times": {"this_property": ["Our DFT code, r²SCAN single point with Bader charges (4 atoms, 3,087 k-points): 18 s on 4 vCPUs (AMD EPYC)."]}}